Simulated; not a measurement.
{"formula": "ErGa", "space_group": "Cmcm", "property": "plasma frequency and Fermi velocity", "method": {"name": "r²SCAN", "program": "Our DFT code and BoltzTraP2 26.3.1", "known_error": "In our tests on 28 metals, its plasma frequencies missed the measured ones by 13% in the median and were mostly too high, most of all in the magnets Fe and FeSn, at 1.7 and 2.6 times the measured."}, "notes": ["BoltzTraP2 interpolated the bands from 360 irreducible k-points. The sums over the Fermi surface are at 300 K, without spin–orbit coupling. The plasma frequency is Drude's, unscreened. All electrons are taken to have one mean free path λ, which isn't calculated. Correlations that make electrons heavier are left out.", "These are the figures of the magnetic order that is given, and can change much with that order.", "The remaining notes are on the crystal's structure and ground state.", "Er is calculated as trivalent, with its 4f electrons held in the core, so their moment and levels are left out. Its PAW file is pslibrary's, regenerated with an added f projector that was set by agreement with VASP."], "caution": "The crystal's structure or ground state is in some doubt; see the notes after the results.", "values": {"plasma_frequency_eV": 3.45, "rms_fermi_velocity_1e5_m_per_s": 4.42, "resistivity_times_mean_free_path_1e-16_ohm_m2": 19.3, "lowest_plasma_frequency_eV": 2.81, "highest_plasma_frequency_eV": 4.0, "resistivity_times_mean_free_path_along_best_axis_1e-16_ohm_m2": 14.3, "resistivity_times_mean_free_path_along_worst_axis_1e-16_ohm_m2": 27.8, "spin_polarisation_of_current_percent": 35}, "structure": {"cell": {"a": 4.267, "b": 10.689, "c": 4.019}, "sites": [["Er", "4c", 0, 0.139, 0.25], ["Ga", "4c", 0, 0.4243, 0.25]], "relaxed_in": "r²SCAN", "starting_structure": "a calculated one from the Materials Project"}, "ground_state": {"method": "r²SCAN", "program": "our DFT code", "energy_above_hull_meV_per_atom": 0, "magnetic_order_without_4f_moments": "ferromagnetic"}, "notes_on_the_results": {"notes": ["The plasma frequency is 4.00 eV along c, 3.44 along a and 2.81 along b, with a root mean square of 3.45.", "The resistivity times λ is 14.3 × 10⁻¹⁶ Ω m² along c, 20.2 along a and 27.8 along b, with a harmonic mean of 19.3.", "The mean plasma frequency is 2.83 eV for the majority spin and 1.97 eV for the minority spin, which add in squares. In these sums the two spins have 0.36 and 0.17 states per eV and atom, with root-mean-square velocities of 4.41 and 4.45 × 10⁵ m/s. With one relaxation time, the current's spin polarisation is 35%, in favour of the majority spin.", "The remaining notes are on the crystal's structure and ground state.", "DFT often gives a metal weak moments, outside its 4f shells, that the real one lacks, so this one's may not be real."]}, "run_times": {"this_property": ["Our DFT code, r²SCAN single point with band energies, 3 runs (4 atoms, 2,304 k-points, spin-polarised): from 17 s (bands at 320 k-points) to 24 s (bands at 360 k-points) on 16 vCPUs (AMD EPYC), summing to 62 s.", "BoltzTraP2, band interpolation and Boltzmann transport, 2 runs (4 atoms, 10 bands): 6 s (156 irreducible k-points) and 9 s (360 irreducible k-points) on 4 vCPUs (AMD EPYC).", "Together these used 18 vCPU-minutes."]}}